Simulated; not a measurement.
{"material": "amorphous Si₇₂Zn₂₈ oxide", "family": "silicate glasses and oxynitrides", "design": {"base": "Si", "second": "Zn", "second_percent": 28, "third": null, "third_percent": 0, "fourth": null, "fourth_percent": 0, "nitrogen": 0}, "nominal_atomic_percent": {"O": 63.24, "Si": 26.47, "Zn": 10.29}, "method": "One cell of this glass, which learned potentials quenched from the melt and DFT then relaxed. One cell's values scatter about the glass's. Springs kept the hot anions from pairing. So fast a quench leaves more disorder than a real glass has, and the composition may really crystallise or unmix. VASP then calculated the cells in r²SCAN+rVV10 at one k-point, without spin. A cell counts as relaxed if no force is over 0.15 eV/Å. A learned potential proposes how the ions follow a strain or a field, and directions in which it slides are pinned. That can leave one cell's modulus a fifth too high. The moduli are Voigt's averages, an upper bound. Neighbours are counted within 1.32 times the cation's usual distance to its three nearest anions, and their means are over the cations. The mean bond length averages each kind of bond's median. The formation energy is from the elements' crystals and molecules, whose runs had their own cutoff and k-meshes, with no correction. The electrons' responses are plain r²SCAN's. The spectrum is of independent electrons on a finer mesh, with the empty bands raised by HSE06's shift. Tauc's line is fitted where α is 30,000 to 200,000 per cm, and no gap is given where it ends well below the cells' lowest transitions. The index is at 633 nm, from ε∞ in a finite field, with that spectrum's dispersion.", "check_against_measurements": {"summary": "Against measurements on dense films and bulk glasses of oxides and oxynitrides, this method's mean error, and its root-mean-square error in a change, were: density 1% low and 5% (45 cases); Young's modulus 18% low and 21% (29 cases); index 1% high and 3% (34 cases); dielectric constant κ 3% low and 37% (76 cases); Tauc gap 13% low and 23% (31 cases, and 1 with no value). Over amorphous materials of all sorts, they were 1% high and 2% for 50 bond lengths, and 1% high and 13% for 53 coordination numbers. No formation energy or thermal conductivity was compared.", "properties": {"density": {"bar": "met", "least_change_taken_as_resolved": "12%"}, "Young's modulus": {"bar": "missed, with an error in a change of 21% (23% among films), against a bar of 11% and 64% for predicting no change", "least_change_taken_as_resolved": "26%"}, "refractive index": {"bar": "missed, with an error in a change of 4.1% among films, against a bar of 3.5% and 19% for predicting no change", "least_change_taken_as_resolved": "7%"}, "dielectric constant κ": {"bar": "missed, with an error in a change of 37% (45% among films), against a bar of 15% and 90% for predicting no change", "least_change_taken_as_resolved": "57%"}, "Tauc gap": {"bar": "missed, with an error in a change of 23%, against a bar of 9% and 39% for predicting no change", "least_change_taken_as_resolved": "26%"}, "mean bond length": {"bar": "missed, with an error in a change of 2.7% among films, against a bar of 2% and 22% for predicting no change", "least_change_taken_as_resolved": "4%"}, "mean coordination number": {"bar": "missed, with an error in a change of 13% (15% among films), against a bar of 10% and 69% for predicting no change", "least_change_taken_as_resolved": "17%"}}}, "atoms_in_the_cell": {"O": 62, "Si": 26, "Zn": 10}, "density_g_per_cm3": 2.785, "youngs_modulus_gpa": 57.735, "mean_coordination": 3.972, "mean_bond_length_angstrom": 1.718, "formation_energy_ev_per_atom": -2.65, "bulk_modulus_gpa": 42.062, "shear_modulus_gpa": 22.709, "failures": [], "structure_from_the_learned_potential": {"cubic_cell_side_angstrom": 11.337, "positions_angstrom": {"O": [[10.107, 2.392, 6.776], [3.669, 11.032, 8.663], [5.808, 1.074, 8.237], [1.687, 1.114, 0.517], [10.084, 6.981, 7.534], [9.705, 10.337, 4.865], [3.865, 7.336, 11.286], [0.159, 5.825, 5.533], [7.741, 7.808, 8.584], [0.048, 8.487, 5.92], [7.442, 8.126, 2.854], [8.682, 11.213, 2.535], [6.119, 3.574, 5.258], [8.356, 3.147, 8.557], [9.369, 7.068, 10.121], [3.18, 5.893, 9.143], [11.084, 3.404, 4.488], [1.419, 6.956, 7.53], [1.456, 9.826, 7.974], [7.451, 5.337, 9.719], [2.117, 10.113, 10.566], [1.556, 3.442, 10.761], [11.022, 11.142, 10.484], [6.963, 7.495, 0.036], [0.098, 8.951, 3.509], [1.63, 3.731, 6.226], [10.406, 8.514, 1.179], [9.323, 0.639, 8.623], [7.219, 5.107, 7.077], [2.04, 2.488, 8.402], [4.007, 2.247, 11.039], [4.273, 8.098, 2.353], [8.712, 3.96, 5.241], [5.642, 9.872, 7.302], [1.225, 0.982, 6.33], [1.905, 4.737, 3.824], [2.527, 3.148, 1.778], [4.442, 4.019, 3.33], [0.825, 10.449, 1.512], [3.588, 2.029, 6.214], [10.858, 2.602, 9.29], [5.568, 7.011, 9.163], [2.372, 1.327, 3.916], [9.928, 9.369, 8.759], [7.228, 5.969, 4.539], [0.736, 4.824, 8.745], [6.826, 1.114, 11.263], [3.774, 10.824, 5.326], [7.176, 11.259, 4.751], [6.612, 8.302, 5.427], [5.947, 10.345, 9.848], [4.982, 1.519, 4.11], [6.777, 2.757, 2.7], [9.289, 1.514, 4.42], [1.695, 7.945, 1.58], [5.763, 3.603, 8.648], [8.509, 10.471, 10.644], [6.701, 10.085, 1.074], [9.204, 7.76, 4.677], [1.107, 7.039, 10.209], [3.087, 5.72, 1.777], [3.515, 8.491, 8.991]], "Si": [[5.283, 10.909, 8.47], [3.008, 4.409, 2.69], [9.641, 2.203, 8.304], [7.333, 4.696, 5.507], [9.794, 2.778, 5.236], [0.959, 3.333, 9.278], [5.616, 2.974, 3.744], [10.365, 8.887, 4.736], [2.626, 9.826, 9.029], [0.103, 7.03, 6.625], [3.235, 7.306, 1.458], [1.054, 11.036, 11.29], [7.593, 7.562, 4.35], [0.439, 8.867, 1.964], [2.005, 2.266, 6.793], [2.595, 2.553, 0.272], [1.584, 6.19, 8.955], [3.636, 1.021, 4.83], [6.944, 10.84, 11.018], [8.643, 0.043, 4.178], [9.392, 7.829, 8.719], [7.102, 6.917, 9.931], [0.862, 4.455, 5.01], [7.213, 4.305, 8.517], [9.706, 10.745, 9.591], [4.036, 7.151, 9.707]], "Zn": [[5.279, 2.55, 7.091], [10.9, 7.323, 11.111], [5.948, 8.24, 1.498], [8.506, 9.369, 1.716], [1.603, 0.649, 2.485], [7.322, 1.174, 1.865], [5.787, 10.178, 5.364], [6.313, 8.08, 7.325], [5.585, 2.129, 10.028], [2.101, 10.636, 6.449]]}}, "structure_relaxed_by_dft": {"cubic_cell_side_angstrom": 11.231, "positions_angstrom": {"O": [[10.086, 2.391, 6.78], [3.646, 10.968, 8.586], [5.805, 1.102, 8.119], [1.685, 1.132, 0.547], [10.102, 6.909, 7.48], [9.64, 10.263, 4.946], [3.88, 7.304, 11.216], [0.171, 5.727, 5.461], [7.709, 7.817, 8.387], [0.142, 8.408, 5.839], [7.416, 8.066, 2.797], [8.826, 11.062, 2.495], [6.11, 3.487, 5.278], [8.14, 3.153, 8.368], [9.184, 7.075, 9.984], [3.235, 5.825, 9.1], [10.957, 3.303, 4.41], [1.553, 6.859, 7.389], [1.397, 9.722, 7.971], [7.395, 5.339, 9.662], [2.153, 10.011, 10.513], [1.517, 3.439, 10.657], [10.957, 11.094, 10.374], [6.994, 7.658, 0.027], [0.004, 8.846, 3.448], [1.583, 3.581, 6.172], [10.314, 8.411, 1.089], [9.174, 0.677, 8.575], [7.07, 5.204, 7.01], [1.74, 2.247, 8.351], [3.965, 2.207, 10.856], [4.23, 8.241, 2.345], [8.675, 3.979, 5.32], [5.58, 9.81, 7.167], [1.128, 0.825, 6.129], [1.909, 4.674, 3.8], [2.573, 3.199, 1.724], [4.439, 3.899, 3.398], [0.817, 10.348, 1.515], [3.472, 1.862, 6.278], [10.558, 2.738, 9.346], [5.61, 7.022, 9.106], [2.392, 1.421, 3.842], [9.904, 9.337, 8.631], [7.16, 5.868, 4.407], [0.792, 4.753, 8.576], [6.862, 1.194, 11.053], [3.582, 10.581, 5.203], [7.061, 10.926, 4.436], [6.417, 8.137, 5.33], [5.931, 10.252, 9.723], [4.959, 1.41, 4.282], [6.712, 2.56, 2.719], [9.032, 1.493, 4.507], [1.677, 7.831, 1.589], [5.601, 3.671, 8.563], [8.473, 10.33, 10.577], [6.631, 10.215, 1.124], [9.068, 7.697, 4.742], [1.074, 6.96, 10.044], [3.253, 5.745, 1.904], [3.514, 8.417, 8.892]], "Si": [[5.253, 10.839, 8.35], [3.06, 4.378, 2.712], [9.463, 2.245, 8.263], [7.263, 4.68, 5.479], [9.686, 2.736, 5.242], [0.839, 3.287, 9.214], [5.591, 2.827, 3.791], [10.249, 8.802, 4.734], [2.624, 9.754, 8.956], [0.202, 6.935, 6.536], [3.259, 7.311, 1.497], [1.081, 10.953, 11.197], [7.482, 7.479, 4.291], [0.42, 8.767, 1.925], [1.857, 2.087, 6.739], [2.586, 2.556, 0.249], [1.65, 6.104, 8.832], [3.527, 0.933, 4.851], [6.915, 10.812, 10.868], [8.582, 11.213, 4.118], [9.339, 7.825, 8.553], [7.219, 6.968, 9.85], [0.855, 4.336, 4.953], [7.054, 4.365, 8.435], [9.642, 10.679, 9.505], [4.076, 7.11, 9.639]], "Zn": [[5.194, 2.555, 6.998], [10.77, 7.159, 10.97], [5.906, 8.307, 1.483], [8.488, 9.272, 1.621], [1.553, 0.641, 2.508], [7.186, 0.947, 1.894], [5.622, 10.014, 5.208], [6.152, 7.97, 7.248], [5.577, 2.161, 9.904], [1.878, 10.31, 6.29]]}}, "run_times": ["melt and quench on the learned potential PET-MAD-S 1.6 (with VASP's single points, to correct its pressure), 6 runs (98 to 100 atoms): 4,574 to 8,968 s each on 4 vCPUs (AMD EPYC, Intel Xeon).", "r²SCAN+rVV10 relaxation in VASP, 6 runs (98 to 100 atoms): 707 to 2,883 s each on 16 vCPUs (AMD EPYC, Intel Xeon).", "r²SCAN response to a field in VASP, 4 runs (98 atoms): 687 to 1,874 s each on 16 vCPUs (AMD EPYC, Intel Xeon).", "r²SCAN response to a field in VASP (again, by damped steps, as the Born charges had missed their sum rule) (98 atoms): 3,230 s on 16 vCPUs (AMD EPYC).", "r²SCAN+rVV10 force constants in VASP, 4 runs (98 atoms): 1,081 to 1,593 s each on 16 vCPUs (AMD EPYC, Intel Xeon).", "r²SCAN+rVV10 elastic constants in VASP, 6 runs (98 to 100 atoms): 1,708 to 3,886 s each on 16 vCPUs (AMD EPYC, Intel Xeon).", "HSE06 levels in VASP, 4 runs (98 atoms): 146 to 299 s each on 16 vCPUs (AMD EPYC).", "r²SCAN optical spectrum in VASP, 4 runs (98 atoms): 628 to 1,412 s each on 16 vCPUs (AMD EPYC)."]}